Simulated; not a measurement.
{"formula": "FeNb2O6", "space_group": "Pbcn", "property": "refractive index and optical absorption", "method": {"name": "r²SCAN+U by independent particles, moved to HSE06's gap, without excitons, local fields, phonons or spin–orbit coupling", "program": "dft", "known_error": "We have no test on magnets, and in our tests on 54 other crystals with direct gaps over 1.2 eV, it missed the refractive index measured below the gap by 3% on average."}, "notes": ["Those differ slightly, which adds to the error of any difference between the runs, and can by itself fail a check.", "In a magnet one shift for all transitions is crude, and those within an ion's own shell, which colour many such crystals, are missing.", "The onsets share the error of HSE06's gap. In our tests on 44 magnetic insulators of 3d metals, HSE06 missed the measured gap, mostly an edge of absorption, by 0.7 eV on average, and was usually too wide.", "Coordinates of k are in the reciprocal axes of the conventional cell.", "The remaining notes are on the crystal's structure and ground state.", "In our tests on oxides, the gap in r²SCAN with a U missed measured ones by 0.5 eV on average, and was about as often too wide as too narrow.", "r²SCAN+U can choose the wrong magnetic order, or give one to a crystal that really has none."], "caution": "The crystal's structure or ground state is in some doubt; see the notes after the results.", "values": {"refractive_index_at_long_wavelengths": 2.33, "electronic_permittivity": 5.41, "refractive_index_at_589_nm": 2.46, "refractive_index_at_589_nm_by_polarisation": {"along a": 2.53, "along b": 2.35, "along c": 2.49}, "birefringence_at_long_wavelengths": 0.119, "birefringence_at_589_nm": 0.181, "abbe_number": null, "onset_of_direct_absorption_at_1_per_μm_eV": 2.53, "onset_above_band_gap_eV": 0.16, "onset_of_direct_absorption_at_10_per_μm_eV": 2.71, "direct_absorption_at_589_nm_per_μm": 0, "efficiency_of_an_ideal_solar_cell_0.5_μm_thick_by_direct_absorption_percent": 11.3}, "structure": {"cell": {"a": 14.284, "b": 5.765, "c": 5.051}, "sites": [["Fe", "4c", 0, 0.168, 0.25], ["Nb", "8d", 0.1607, 0.3171, 0.7453], ["O", "8d", 0.0807, 0.1155, 0.8985], ["O", "8d", 0.0966, 0.3987, 0.4234], ["O", "8d", 0.2444, 0.3736, 0.0724]], "relaxed_in": "r²SCAN+U (U = 2.5 eV on Fe)", "starting_structure": "a measured one from the Crystallography Open Database"}, "ground_state": {"method": "r²SCAN+U", "program": "dft", "energy_above_hull_meV_per_atom": 0, "magnetic_order": "antiferromagnetic", "kind_of_order_is_decided_in_this_method": false}, "notes_on_the_results": {"notes": ["Every transition is moved up by 0.47 eV, which makes the least direct gap 2.37 eV, as in HSE06. That is also its band gap, to within 0.02 eV.", "The transition across r²SCAN+U's least direct gap, at a point near k = (0.5, 0, 0.1), is forbidden or nearly so: its Kane energy 2|p|²/m is under 0.01 eV. The first transition at that point whose mean Kane energy is 1 eV or more lies 2.47 eV higher.", "The polarisations' onsets lie close together: their spread, from where one reaches 1 per μm to where all do, is 0.03 eV.", "Up to 9 eV, the mean ε₂, smoothed, has peaks of 1.3 at 2.7 eV and 7.7 at 6.2 eV.", "The mean index rises by 0.2142 from 656 to 486 nm, for an Abbe number of 6.8, which doesn't count, since the crystal absorbs at or near those wavelengths.", "Sunlight (AM1.5G) offers 8.0 mA/cm² above the band gap of 2.37 eV, of which a film 500 nm thick on a mirror, with no reflection at its front, absorbs 6.0. With only the radiative loss of a perfect absorber with that gap, a film's efficiency would be 11.3%.", "The remaining notes are on the crystal's structure and ground state.", "The magnetic order is undecided, since the lowest states are too close to rank with confidence.", "The gap depends on the order: in r²SCAN+U and on the same k-points, another state, with a net moment of 4.0 μB per formula unit, has a gap that is 0.11 eV narrower."]}, "run_times": {"this_property": ["HSE06 single point with band energies (36 atoms, 18 k-points, bands at 2 k-points, spin-polarised): 2.2 min on 16 vCPUs (AMD EPYC).", "PBEsol+U single point (36 atoms, 9 k-points, spin-polarised): 7 s on 16 vCPUs (Intel Xeon).", "PBEsol+U single point (36 atoms, 9 k-points, spin-polarised): 9 s on 4 vCPUs (AMD EPYC 9R05).", "PBEsol+U search for the lowest filling of the orbitals (36 atoms, 9 k-points, spin-polarised, light settings): 3.8 min on 4 vCPUs (Intel Xeon 6975P-C).", "HSE06 single point with band energies (36 atoms, 18 k-points, bands at 2 k-points, spin-polarised): 10 min on 16 vCPUs (AMD EPYC).", "r²SCAN+U single point with independent-particle optics, 2 runs (36 atoms, 100 k-points, spin-polarised): 1.7 min (1 k-point for the optics, 109 empty bands) and 45 min (156 empty bands) on 16 vCPUs (AMD EPYC).", "Together these used 16 vCPU-hours."]}}